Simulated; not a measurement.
{"formula": "Ca2ZnFeSi4O12", "space_group": "C2", "property": "electronic permittivity and Born charges", "method": {"name": "HSE06 perturbation theory, with the ions held, on the structure from r²SCAN+U (U = 2.5 eV on Fe), in its magnetic order", "program": "dft", "known_error": "In our tests of HSE06 on 15 magnetic insulators, beside four in which it gave no value or didn't finish, the electronic permittivity was typically 6% from the measured one, and no crystal's mean error was much over 10%, except in two compounds of Eu, whose values were 20 and 51% too high."}, "notes": ["The indices and the reflectance, at normal incidence, hold well below the gap and above the vibrations, and the polarisability is by Clausius and Mossotti's relation. A single permittivity is a mean over directions, and the single index and the reflectance follow from the mean electronic permittivity. The principal indices are listed lowest first, and the birefringence is their spread.", "Tensors have x along a and y in the plane of a and b, and a Born tensor is that of the atom at its site's listed position, with a row for each direction of the field. An element's sites are numbered in the structure's order.", "The structure's stability wasn't tested in HSE06.", "The remaining notes are on the crystal's structure and ground state.", "In our tests on oxides, the gap in r²SCAN with a U missed measured ones by 0.5 eV on average, and was about as often too wide as too narrow.", "r²SCAN+U can choose the wrong magnetic order, or give one to a crystal that really has none."], "values": {"electronic_permittivity": 2.97, "refractive_index": 1.72, "principal_refractive_indices": [1.711, 1.719, 1.742], "birefringence": 0.032, "reflectance_below_the_gap": 0.071, "electronic_polarisability_Å3_per_formula_unit": 21.2, "electronic_permittivity_tensor": [[2.96, 0, 0.05], [0, 2.96, 0], [0.05, 0, 3.0]], "born_charges_e": [{"site": "Ca1", "mean": 2.48, "tensor": [[2.33, 0, 0.05], [0, 2.43, 0], [0.13, 0, 2.67]]}, {"site": "Ca2", "mean": 2.45, "tensor": [[2.37, 0, 0.15], [0, 2.43, 0], [0.12, 0, 2.55]]}, {"site": "Zn", "mean": 2.4, "tensor": [[2.42, 0, 0.09], [0, 2.48, 0], [0.01, 0, 2.28]]}, {"site": "Fe", "mean": 2.3, "tensor": [[2.38, 0, 0.04], [0, 2.42, 0], [-0.05, 0, 2.09]]}, {"site": "Si1", "mean": 3.25, "tensor": [[3.19, 0.22, 0.04], [-0.01, 3.13, 0.16], [0.09, 0.11, 3.43]]}, {"site": "Si2", "mean": 3.26, "tensor": [[3.22, -0.33, 0.06], [-0.01, 3.17, -0.17], [0.1, -0.01, 3.4]]}, {"site": "O1", "mean": -1.88, "tensor": [[-2.28, -0.12, -0.22], [-0.07, -1.68, 0.05], [-0.26, -0.01, -1.68]]}, {"site": "O2", "mean": -1.87, "tensor": [[-2.19, 0.11, -0.23], [0.02, -1.66, -0.02], [-0.27, 0, -1.77]]}, {"site": "O3", "mean": -1.86, "tensor": [[-1.73, -0.5, -0.19], [-0.47, -2.1, -0.16], [-0.15, -0.07, -1.75]]}, {"site": "O4", "mean": -1.88, "tensor": [[-1.81, 0.62, -0.15], [0.52, -2.1, 0.14], [-0.07, -0.03, -1.72]]}, {"site": "O5", "mean": -1.91, "tensor": [[-1.57, -0.18, 0.24], [-0.16, -1.81, 0.59], [0.22, 0.64, -2.34]]}, {"site": "O6", "mean": -1.92, "tensor": [[-1.58, 0.23, 0.28], [0.16, -1.81, -0.6], [0.24, -0.69, -2.37]]}]}, "structure": {"cell": {"a": 9.825, "b": 8.993, "c": 5.261, "beta": 105.33}, "sites": [["Ca", "2a", 0, 0, 0], ["Ca", "2b", 0, 0.5988, 0.5], ["Zn", "2a", 0, 0.3922, 0], ["Fe", "2b", 0, 0.2059, 0.5], ["Si", "4c", 0.2124, 0.705, 0.0168], ["Si", "4c", 0.2131, 0.89, 0.5185], ["O", "4c", 0.1174, 0.3891, 0.3956], ["O", "4c", 0.1186, 0.2093, 0.9032], ["O", "4c", 0.138, 0.5495, 0.9254], ["O", "4c", 0.1377, 0.0445, 0.427], ["O", "4c", 0.1491, 0.8165, 0.7543], ["O", "4c", 0.1509, 0.7782, 0.2561]], "relaxed_in": "r²SCAN+U (U = 2.5 eV on Fe)", "starting_structure": "a calculated one from the Materials Project"}, "ground_state": {"method": "r²SCAN+U", "program": "dft", "energy_above_hull_meV_per_atom": 6, "magnetic_order": "antiferromagnetic"}, "run_times": {"this_property": ["HSE06 single point (40 atoms, 6 k-points, spin-polarised): 8.2 min on 16 vCPUs (AMD EPYC).", "HSE06 DFPT permittivity and Born charges with their ground state (40 atoms, 6 k-points, spin-polarised): 19 min on 32 vCPUs (AMD EPYC).", "Together these used 12 vCPU-hours."]}}